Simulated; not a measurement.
{"formula": "LiGdF4", "space_group": "I4_1/a", "property": "relaxed structure and ground state", "method": {"name": "PBEsol", "program": "dft", "in_general": "The crystal is relaxed with density functional theory in a plane-wave PAW code, using PBEsol, a GGA functional, with spin. DFT starts from a learned potential's guess (PET-MAD or PET-OMat) where that lies near the starting structure, and from the starting structure too where the guess goes far. A few collinear magnetic orders are tried wherever a moment survives, and the relaxation keeps the starting symmetry unless such an order lowers it. All this is at 0 K, for perfectly ordered crystals, without zero-point energy, spin–orbit coupling, a Hubbard U or long-range dispersion forces."}, "structure": {"origin_choice": 2, "cell": {"a": 5.211, "c": 10.886}, "sites": [["Li", "4a", 0, 0.25, 0.125], ["Gd", "4b", 0, 0.25, 0.625], ["F", "16f", 0.1623, 0.0296, 0.7943]], "relaxed_in": "PBEsol", "starting_structure": "a calculated one, made by putting other elements into a structure from the Materials Project or the Crystallography Open Database and relaxing it with the learned potential PET-OMat", "before_relaxation": {"space_group": "I4_1/a", "origin_choice": 2, "cell": {"a": 5.285, "c": 11.048}, "sites": [["Li", "4a", 0, 0.25, 0.125], ["Gd", "4b", 0, 0.25, 0.625], ["F", "16f", 0.1624, 0.0298, 0.7948]]}}, "values": {"volume_Å3_per_atom": 12.32, "density_g_per_cm3": 5.4, "formation_energy_eV_per_atom": -3.722, "band_gap_eV": 4.75, "least_direct_gap_eV": 4.75, "magnetic_order": "antiferromagnetic", "net_spin_moment_μB_per_formula_unit": 0.0, "largest_atomic_spin_moment_μB": 6.81}, "notes_on_the_results": {"notes": ["Relaxed LiGdF₄: space group I4_1/a, 12 atoms in the primitive cell, 12.32 Å³ per atom, 5.40 g/cm³", "Neighbours: Li has 4 F at 1.90 Å [LiF₄ tetrahedron, angles 102 to 125°]. Gd has 8 F (4 at 2.28 and 4 at 2.33 Å) [GdF₈ triangular dodecahedron]. F has 1 Li at 1.90 Å and 2 Gd at 2.28 and 2.33 Å. The shortest Li–Gd distance is 3.68 Å, Li–Li 3.77 Å and Gd–Gd 3.77 Å.", "Formation energy: −3.722 eV per atom, from bcc Li (space group Im-3m), hcp Gd (space group P6_3/mmc, antiferromagnetic in PBEsol, unlike the real metal) and F₂ molecules.", "Magnetism: antiferromagnetic, with no net moment. Spins are opposed in all of the Gd–Gd pairs at 3.77 Å and in none at 5.21 Å. The spins form alternating (001) layers, 2.7 Å apart. The moments within atomic spheres, whose radii are about 0.4 of each atom's shortest bond and so grow with it, are Gd ±6.81 μB.", "This is the lowest state found from six collinear starts. On the structure relaxed from parallel spins, rougher runs with fewer k-points give the states these energies in meV per Gd, by the share of Gd–Gd pairs that are opposed: this order (all at 3.77 Å and none at 5.21 Å), −0.8; 3/4 at 3.77 Å and half at 5.21 Å, −0.6; half at 3.77 Å and none at 5.21 Å, −0.4; half at 3.77 Å and all at 5.21 Å, −0.4; parallel, 0. With the full k-points, and relaxed only where that promised a gain, this state lies 0.8 meV per Gd below parallel spins. This order promised next to none, so its structure is the one to which the parallel start relaxed. The list leaves out further states, from −0.2 up.", "Band gap (PBEsol): 4.75 eV, direct, at a point near k = (0.23, 0.33, 1). The conduction bands are as low at the zone-boundary point k = (0.5, 0.5, 0), to within 0.01 eV. Here k is in the reciprocal axes of the conventional cell."]}, "run_times": {"this_calculation": ["PBEsol single point, 10 runs (spin-polarised): from 4 s (12 atoms, 36 k-points, light settings) to 22 s (24 atoms, 32 k-points, light settings) on 4 vCPUs, summing to 1.7 min.", "PBEsol relaxation (12 atoms, 75 k-points, spin-polarised, 6 steps): 15 s on 4 vCPUs (Intel Xeon).", "PBEsol single point with band energies (12 atoms, 245 k-points, bands at 82 k-points, spin-polarised): 13 s on 16 vCPUs (AMD EPYC).", "PBEsol single point with band energies (12 atoms, 245 k-points, bands at 26 k-points, spin-polarised): 37 s on 4 vCPUs (Intel Xeon).", "Together these used 14 vCPU-minutes."]}}